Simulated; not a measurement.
{"formula": "Ba4Au3S", "space_group": "Pm", "property": "electric field gradients and quadrupole couplings", "method": {"name": "r²SCAN", "program": "dft", "known_error": "These runs use's own PAW data, which differ from the ground state's."}, "notes": ["The gradients are for atoms at rest. Vzz is the tensor's principal value of largest size. A coupling is the size of eQVzz/h, for the isotope's tabulated quadrupole moment Q (Stone, IAEA, INDC(NDS)-0833, 2021). A site's number counts its element's sites in the structure's order.", "Spin–orbit coupling is left out, which can move the gradients at and beside Au. In our tests it moved some heavy elements' by next to nothing, and Bi's in Bi₂Se₃ by over half."], "caution": "Some of these results are doubtful; see the notes after them.", "structure": {"cell": {"a": 6.501, "b": 4.786, "c": 8.964, "beta": 100.74}, "sites": [["Ba", "1a", 0, 0, 0], ["Ba", "1a", 0.0995, 0, 0.4819], ["Ba", "1b", 0.459, 0.5, 0.8047], ["Ba", "1b", 0.5737, 0.5, 0.3156], ["Au", "1a", 0.5146, 0, 0.0578], ["Au", "1a", 0.6427, 0, 0.6091], ["Au", "1b", 0.9222, 0.5, 0.7003], ["S", "1b", 0.0602, 0.5, 0.2525]], "relaxed_in": "r²SCAN", "starting_structure": "a calculated one from the Open Quantum Materials Database"}, "values": {"sites": {"Ba1": {"Vzz_1e21_V_per_m2": -6.4, "asymmetry": 0.99, "isotope": "137Ba", "quadrupole_coupling_size_MHz": 36.5, "highest_NQR_line_MHz": 21.0}, "Ba2": {"Vzz_1e21_V_per_m2": 9.4, "asymmetry": 0.11, "isotope": "137Ba", "quadrupole_coupling_size_MHz": 53.7, "highest_NQR_line_MHz": 26.9}, "Ba3": {"Vzz_1e21_V_per_m2": 8.01, "asymmetry": 0.25, "isotope": "137Ba", "quadrupole_coupling_size_MHz": 45.7, "highest_NQR_line_MHz": 23.1}, "Ba4": {"Vzz_1e21_V_per_m2": -4.27, "asymmetry": 0.67, "isotope": "137Ba", "quadrupole_coupling_size_MHz": 24.4, "highest_NQR_line_MHz": 13.1}, "Au1": {"Vzz_1e21_V_per_m2": -3.92, "asymmetry": 0.04, "Vzz_axis": "at 47° to its shortest bond (to Ba)", "isotope": "197Au", "quadrupole_coupling_size_MHz": 51.8, "highest_NQR_line_MHz": 25.9}, "Au2": {"Vzz_1e21_V_per_m2": 13.3, "asymmetry": 0.28, "Vzz_axis": "at 76° to its shortest bond (to Au)", "isotope": "197Au", "quadrupole_coupling_size_MHz": 175, "highest_NQR_line_MHz": 88.9}, "Au3": {"Vzz_1e21_V_per_m2": 19.6, "asymmetry": 0.45, "Vzz_axis": "at 81° to its shortest bond (to Au)", "isotope": "197Au", "quadrupole_coupling_size_MHz": 259, "highest_NQR_line_MHz": 134}, "S": {"Vzz_1e21_V_per_m2": -0.45, "asymmetry": 0.92, "isotope": "33S", "quadrupole_coupling_size_MHz": 0.756, "highest_NQR_line_MHz": 0.429}}}, "ground_state": {"method": "r²SCAN", "program": "dft", "energy_above_hull_meV_per_atom": 94, "magnetic_order": "none"}, "notes_on_the_results": {"notes": ["At Au1, a coarser mesh of k-points changes the gradient by 8%.", "By Löwdin's projections in the DFT code, Au1's d orbitals hold 9.72 electrons, and dxy + dx²−y² − (dxz + dyz)/2 − dz² is 0.00, with z along the axis of Vzz; Au2's d orbitals hold 9.71 electrons, and dxy + dx²−y² − (dxz + dyz)/2 − dz² is +0.01, with z along the axis of Vzz; Au3's d orbitals hold 9.73 electrons, and dxy + dx²−y² − (dxz + dyz)/2 − dz² is 0.00, with z along the axis of Vzz. These counts move charge from anions to cations, so they compare only between sites with like neighbours, and to about 0.03 electron. A positive imbalance makes Vzz more positive, but uneven p orbitals, which aren't counted, often outweigh it.", "The gradient at Au1, Au2 and Au3 is less sure than the known error says. Those of linear gold(I) were 11 to 38% too small, and those of square-planar gold(III) up to 1.9 mm/s off, most of all where the measured one is near zero.", "At Ba1, Ba2, Ba3, Ba4 and S, a coarser mesh of k-points may change the gradient by up to a quarter, or by 0.04 × 10²¹ V/m² where it is small.", "Where the asymmetry is near 1, Vzz's sign and axis say little.", "The remaining notes are on the crystal's structure and ground state.", "Spin–orbit coupling takes the ground state's density of states at the Fermi level from 0.35 to 0.42 per eV per atom."]}, "run_times": {"this_property": ["r²SCAN single point with electric field gradients (8 atoms, 1,456 k-points): 60 s on 16 vCPUs (Intel Xeon).", "r²SCAN single point with electric field gradients on a coarser k-mesh as a check (8 atoms, 700 k-points): 3.1 min on 4 vCPUs (Intel Xeon).", "r²SCAN single point (8 atoms, 336 k-points): 20 s on 16 vCPUs (Intel Xeon).", "Together these used 34 vCPU-minutes."]}}